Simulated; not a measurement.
{"formula": "KYbW2O8", "space_group": "C2/c", "property": "cell", "units": {"volume": "Å³ per atom", "a": "Å", "b": "Å", "c": "Å", "β": "degrees"}, "notes": ["A calculated cell leaves out zero-point and thermal expansion, unless its method names them.", "The starting structure is a calculated one from the Materials Project, with 24 atoms in the primitive cell.", "The ground states with a U are in PBE+U (U = 6.2 eV on W).", "Each ground state has the lowest of a few collinear magnetic orders, which needn't be the real crystal's.", "A method without structure_from relaxed the crystal itself. Its time sums all of its runs on this crystal, with any search of magnetic orders. A method with structure_from starts from that ground state, whose runs its time leaves out, and so does one with relaxed_again_from, which then relaxes the crystal by its own method. Runs on elements and free atoms, which many crystals share, are mostly left out too. Machines differ, so like runs' times can differ severalfold. K-points are counted before symmetry."], "notes_on_several_methods": [{"methods": ["LDA", "AM05", "PBE", "PBEsol", "revPBE", "RPBE", "BEEF-vdW", "optB86b-vdW", "optB88-vdW", "PBE+D3", "rev-vdW-DF2", "revPBE+D3", "rVV10", "vdW-DF-cx", "vdW-DF3-opt2"], "note": "The ground state's runs didn't search the filling of the open d or f shell, so a state of lower energy, perhaps with a gap, may have been missed."}], "calculated": {"the local density approximation": [{"method": "LDA", "program": "our DFT code", "values": {"volume": 12.36, "a": 10.456, "b": 10.179, "c": 7.35, "β": 130.68}, "magnetic_order": "ferromagnetic", "vCPU_hours": 19, "longest_run": "Our DFT code, LDA single point (48 atoms, 192 k-points, spin-polarised): 16 min on 16 vCPUs (AMD EPYC)"}], "GGAs": [{"method": "AM05", "program": "VASP 6.6.1", "values": {"volume": 13.05, "a": 10.715, "b": 10.344, "c": 7.486, "β": 130.97}, "magnetic_order": "ferromagnetic"}, {"method": "PBE", "program": "our DFT code", "values": {"volume": 13.58}, "magnetic_order": "ferromagnetic, undecided", "vCPU_hours": 42, "longest_run": "Our DFT code, PBE relaxation (48 atoms, 75 k-points, spin-polarised, 14 steps): 36 min on 32 vCPUs (AMD EPYC)"}, {"method": "PBEsol", "program": "our DFT code", "notes": ["PBEsol puts Yb's filled 4f levels too high, which narrows the gap of a compound of divalent Yb or closes it, and its volume can be 10% too small."], "values": {"volume": 12.86, "a": 10.637, "b": 10.29, "c": 7.454, "β": 130.81}, "magnetic_order": "ferromagnetic", "vCPU_hours": 13, "longest_run": "Our DFT code, PBEsol single point (48 atoms, 180 k-points, spin-polarised): 11 min on 16 vCPUs (Intel Xeon)"}, {"method": "revPBE", "program": "our DFT code", "values": {"volume": 14.05, "a": 11.093, "b": 10.511, "c": 7.736, "β": 131.61}, "magnetic_order": "ferromagnetic, undecided", "vCPU_hours": 30, "longest_run": "Our DFT code, revPBE relaxation (48 atoms, 144 k-points, spin-polarised, 8 steps): 36 min on 16 vCPUs (Intel Xeon)"}, {"method": "RPBE", "program": "our DFT code", "values": {"volume": 14.24}, "magnetic_order": "ferromagnetic, undecided", "vCPU_hours": 110, "longest_run": "Our DFT code, RPBE relaxation (48 atoms, 75 k-points, spin-polarised, 21 steps): 2.4 h on 32 vCPUs (Intel Xeon)"}], "GGAs with dispersion forces": [{"method": "BEEF-vdW", "program": "VASP 6.6.1", "values": {"volume": 13.81, "a": 10.915, "b": 10.458, "c": 7.741, "β": 131.37}, "magnetic_order": "ferromagnetic, undecided"}, {"method": "optB86b-vdW", "program": "VASP 6.6.1", "values": {"volume": 13.03, "a": 10.639, "b": 10.328, "c": 7.507, "β": 130.7}, "magnetic_order": "ferromagnetic"}, {"method": "optB88-vdW", "program": "VASP 6.6.1", "values": {"volume": 13.14, "a": 10.707, "b": 10.34, "c": 7.522, "β": 130.77}, "magnetic_order": "ferromagnetic"}, {"method": "PBE+D3", "program": "our DFT code", "values": {"volume": 13.2}, "magnetic_order": "ferromagnetic, undecided", "vCPU_hours": 41, "longest_run": "Our DFT code, PBE+D3 relaxation (48 atoms, 75 k-points, spin-polarised, 13 steps): 32 min on 16 vCPUs (Intel Xeon)"}, {"method": "rev-vdW-DF2", "program": "VASP 6.6.1", "values": {"volume": 13.08, "a": 10.673, "b": 10.343, "c": 7.516, "β": 130.83}, "magnetic_order": "ferromagnetic, undecided"}, {"method": "revPBE+D3", "program": "our DFT code", "values": {"volume": 13.27}, "magnetic_order": "ferromagnetic, undecided", "vCPU_hours": 165, "longest_run": "Our DFT code, revPBE+D3 relaxation (48 atoms, 180 k-points, spin-polarised, 12 steps): 4.0 h on 32 vCPUs (AMD EPYC)"}, {"method": "rVV10", "program": "VASP 6.6.1", "values": {"volume": 13.34, "a": 10.788, "b": 10.376, "c": 7.568, "β": 130.9}, "magnetic_order": "ferromagnetic, undecided"}, {"method": "vdW-DF-cx", "program": "VASP 6.6.1", "values": {"volume": 12.91, "a": 10.603, "b": 10.29, "c": 7.472, "β": 130.52}, "magnetic_order": "ferromagnetic"}, {"method": "vdW-DF2", "program": "VASP 6.6.1", "values": {"volume": 14.02, "a": 11.014, "b": 10.523, "c": 7.746, "β": 131.47}, "magnetic_order": "antiferromagnetic, undecided"}, {"method": "vdW-DF3-opt2", "program": "VASP 6.6.1", "values": {"volume": 12.99, "a": 10.648, "b": 10.308, "c": 7.49, "β": 130.69}, "magnetic_order": "ferromagnetic, undecided"}], "meta-GGAs": [{"method": "LAK", "program": "VASP 6.6.1", "values": {"volume": 13.16, "a": 10.724, "b": 10.284, "c": 7.598, "β": 131.11}, "magnetic_order": "ferromagnetic, undecided"}, {"method": "MS2", "program": "VASP 6.6.1", "values": {"volume": 12.9, "a": 10.633, "b": 10.286, "c": 7.478, "β": 130.8}, "magnetic_order": "ferromagnetic, undecided"}, {"method": "r²SCAN", "program": "our DFT code", "values": {"volume": 12.91, "a": 10.636, "b": 10.266, "c": 7.495, "β": 130.81}, "magnetic_order": "antiferromagnetic", "vCPU_hours": 74, "longest_run": "Our DFT code, r²SCAN single point (48 atoms, 75 k-points, spin-polarised): 23 min on 32 vCPUs (Intel Xeon)"}, {"method": "r²SCAN+D3", "program": "our DFT code", "values": {"volume": 12.76, "a": 10.575, "b": 10.23, "c": 7.464, "β": 130.68}, "magnetic_order": "antiferromagnetic", "vCPU_hours": 35, "longest_run": "Our DFT code, r²SCAN+D3 single point with band energies (48 atoms, 64 k-points, bands at 143 k-points, spin-polarised): 14 min on 16 vCPUs (AMD EPYC)"}, {"method": "r²SCAN+D4", "program": "our DFT code", "values": {"volume": 12.8, "a": 10.595, "b": 10.239, "c": 7.472, "β": 130.74}, "magnetic_order": "antiferromagnetic", "vCPU_hours": 23, "longest_run": "Our DFT code, r²SCAN+D4 single point (48 atoms, 24 k-points, spin-polarised, light settings): 9.1 min on 16 vCPUs (Intel Xeon)"}, {"method": "r²SCAN+rVV10", "program": "our DFT code", "values": {"volume": 12.71, "a": 10.549, "b": 10.22, "c": 7.455, "β": 130.61}, "magnetic_order": "antiferromagnetic", "vCPU_hours": 32, "longest_run": "Our DFT code, r²SCAN+rVV10 relaxation (24 atoms, 5×5×5 k-mesh, spin-polarised, 9 steps): 11 min on 32 vCPUs (Intel Xeon)"}], "functionals with a Hubbard U": [], "hybrid functionals": [{"method": "HSE06+D3", "program": "our DFT code", "values": {"volume": 12.61, "a": 10.534, "b": 10.209, "c": 7.422, "β": 130.7}, "magnetic_order": "ferromagnetic, undecided", "vCPU_hours": 71, "longest_run": "Our DFT code, HSE06+D3 relaxation (24 atoms, 16 k-points, spin-polarised, 7 steps): 1.7 h on 16 vCPUs (Intel Xeon)"}, {"method": "r²SCAN0", "program": "our DFT code", "values": {"volume": 12.73, "a": 10.571, "b": 10.236, "c": 7.454, "β": 130.77}, "magnetic_order": "antiferromagnetic, undecided", "vCPU_hours": 247, "longest_run": "Our DFT code, r²SCAN0 relaxation (48 atoms, 4 k-points, spin-polarised, 7 steps): 2.6 h on 16 vCPUs (AMD EPYC)"}, {"method": "r²SCANh", "program": "our DFT code", "values": {"volume": 12.83, "a": 10.606, "b": 10.25, "c": 7.481, "β": 130.79}, "magnetic_order": "antiferromagnetic, undecided", "vCPU_hours": 144, "longest_run": "Our DFT code, r²SCANh relaxation (48 atoms, 4 k-points, spin-polarised, 7 steps): 1.7 h on 16 vCPUs (AMD EPYC)"}]}, "without_a_value": [{"methods": ["HSE06 in our DFT code", "HSEsol in our DFT code", "PBE0 in our DFT code", "B3LYP in our DFT code", "SCAN in VASP"], "why": "It gave no result. The electrons did not reach self-consistency."}, {"methods": ["revTPSS in VASP"], "why": "It gave no result. It was stopped before it finished."}, {"methods": ["r²SCAN-L in VASP"], "why": "Our set-up doesn't run it."}, {"methods": ["OFR2 in VASP"], "why": "Our set-up doesn't run it."}], "notes_on_the_results": {"notes_on_several_methods": [{"methods": ["PBE", "RPBE", "PBE+D3", "revPBE+D3"], "note": "Its relaxed structure has space group P-1."}]}}